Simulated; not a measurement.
{"series": "cyclo[CCCH2CHCHCHCHCH2]* → cyclo[CCCH2CHCHCHCHCH]* + H*, on the clean faces of conductors", "what_changes": "the face", "about": "These values are gathered from the members' own records, and the series may have further members that aren't given here. A pair of members is compared in the methods that have both. The methods disagree on it if two put it in opposite orders, each by more than any stated margin, and it's otherwise too close to tell if one is within that margin. Signs are counted likewise. A percentage is null where the mean size is within the margin. Agreement between methods doesn't show that they're right.", "quantities": [{"quantity": "the reaction's energy, in eV", "methods_and_checks": ["Plane-wave PAW DFT. rev-vdW-DF2 made the structures and vibrations, from starts that learned potentials proposed, and r²SCAN+rVV10, optB88-vdW and RPBE are single points on those structures. optB88-vdW is close kin to rev-vdW-DF2, so their agreement shows little, and RPBE has no dispersion, so it binds large fragments too weakly. A star marks what is adsorbed. Each fragment is alone in its cell on a clean face, where a film that grows is crowded and rough. Energies are electronic, with no zero-point energy unless they say so. Against 9 binding energies of H, O and small molecules on Ru, Rh and Ir, derived from measurements, the mean absolute error was 0.33 eV (29% of the mean size) in rev-vdW-DF2, 0.49 (43%) in r²SCAN+rVV10, 0.33 (29%) in optB88-vdW and 0.29 (25%) in RPBE. In rev-vdW-DF2, all of them were too strong. RPBE's error is mostly that of NH₃ and two alkanes, which it binds too weakly or not at all. In rev-vdW-DF2, 7 differences between them of over 0.2 eV (0.61 on average) were 25% off, and 100% had the right sign. So rev-vdW-DF2 missed our pass mark (0.2 eV and 25%, with differences under 50% off and 85% right in sign). Trends between faces are barely tested. No measured case had a halogen, a precursor or a large ligand, or was on Mo or a compound."], "members": [{"member": "IrAl(110)", "rev-vdW-DF2": 0.22, "r²SCAN+rVV10": 0.28, "optB88-vdW": 0.18, "RPBE": 0.2}, {"member": "θ-CuAl₂(101)", "rev-vdW-DF2": -0.15, "r²SCAN+rVV10": -0.33, "optB88-vdW": -0.16, "RPBE": -0.32}], "agreement": {"margin": 0.05, "all methods but RPBE": {"on_each_member's_sign": {"agree": 2, "disagree": 0}, "on_each_pair's_order": {"agree": 1, "disagree": 0}}, "all methods": {"on_each_member's_sign": {"agree": 2, "disagree": 0}, "on_each_pair's_order": {"agree": 1, "disagree": 0}}, "r²SCAN+rVV10 against rev-vdW-DF2": {"on_each_member's_sign": {"agree": 2, "disagree": 0}, "on_each_pair's_order": {"agree": 1, "disagree": 0}, "mean_difference": -0.06, "mean_absolute_difference_as_percent_of_the_mean_size": 64.9, "mean_absolute_difference_in_changes_between_members_as_percent_of_their_mean_size": 64.9}, "optB88-vdW against rev-vdW-DF2": {"on_each_member's_sign": {"agree": 2, "disagree": 0}, "on_each_pair's_order": {"agree": 1, "disagree": 0}, "mean_difference": -0.025, "mean_absolute_difference_as_percent_of_the_mean_size": 13.5, "mean_absolute_difference_in_changes_between_members_as_percent_of_their_mean_size": 8.1}, "RPBE against rev-vdW-DF2": {"on_each_member's_sign": {"agree": 2, "disagree": 0}, "on_each_pair's_order": {"agree": 1, "disagree": 0}, "mean_difference": -0.095, "mean_absolute_difference_as_percent_of_the_mean_size": 51.4, "mean_absolute_difference_in_changes_between_members_as_percent_of_their_mean_size": 40.5}}}, {"quantity": "the barrier, as the rise from the reactants to the highest of them, the top and the products, in eV", "methods_and_checks": ["Plane-wave PAW DFT. rev-vdW-DF2 made the structures and vibrations, from starts that learned potentials proposed, and r²SCAN+rVV10, optB88-vdW and RPBE are single points on those structures. optB88-vdW is close kin to rev-vdW-DF2, so their agreement shows little, and RPBE has no dispersion, so it binds large fragments too weakly. A star marks what is adsorbed. Each fragment is alone in its cell on a clean face, where a film that grows is crowded and rough. Energies are electronic, with no zero-point energy unless they say so. Against 15 barriers of small molecules on Ru, Rh, Ir and NiAl, derived from measurements (three are those of functionals that match molecular beams, one of them RPBE), the mean absolute error was 0.41 eV (46% of the mean size) in rev-vdW-DF2, 0.50 (55%) in r²SCAN+rVV10, 0.35 (39%) in optB88-vdW and 0.16 (18%) in RPBE. On average rev-vdW-DF2 put the 7 from the gas 0.56 eV (77%) too low, the 5 splittings on the surface 0.29 eV (31%) too low and the 3 recombinations 0.28 eV (22%) too high. In rev-vdW-DF2, 29 differences between them of over 0.2 eV (0.87 on average) were 58% off, and 86% had the right sign. So rev-vdW-DF2 missed our pass mark (0.2 eV and 25%, with differences under 50% off and 85% right in sign). RPBE met it. Trends between faces are barely tested. No measured case had a halogen, a precursor or a large ligand, or was on Mo or a silicide."], "members": [{"member": "IrAl(110)", "rev-vdW-DF2": 1.67, "r²SCAN+rVV10": 1.73, "optB88-vdW": 1.68, "RPBE": 1.72}, {"member": "θ-CuAl₂(101)", "rev-vdW-DF2": 1.12, "r²SCAN+rVV10": 1.12, "optB88-vdW": 1.17, "RPBE": 1.09}], "agreement": {"margin": 0.05, "all methods but RPBE": {"on_each_member's_sign": {"agree": 2, "disagree": 0}, "on_each_pair's_order": {"agree": 1, "disagree": 0}}, "all methods": {"on_each_member's_sign": {"agree": 2, "disagree": 0}, "on_each_pair's_order": {"agree": 1, "disagree": 0}}, "r²SCAN+rVV10 against rev-vdW-DF2": {"on_each_member's_sign": {"agree": 2, "disagree": 0}, "on_each_pair's_order": {"agree": 1, "disagree": 0}, "mean_difference": 0.03, "mean_absolute_difference_as_percent_of_the_mean_size": 2.2, "mean_absolute_difference_in_changes_between_members_as_percent_of_their_mean_size": 10.9}, "optB88-vdW against rev-vdW-DF2": {"on_each_member's_sign": {"agree": 2, "disagree": 0}, "on_each_pair's_order": {"agree": 1, "disagree": 0}, "mean_difference": 0.03, "mean_absolute_difference_as_percent_of_the_mean_size": 2.2, "mean_absolute_difference_in_changes_between_members_as_percent_of_their_mean_size": 7.3}, "RPBE against rev-vdW-DF2": {"on_each_member's_sign": {"agree": 2, "disagree": 0}, "on_each_pair's_order": {"agree": 1, "disagree": 0}, "mean_difference": 0.01, "mean_absolute_difference_as_percent_of_the_mean_size": 2.9, "mean_absolute_difference_in_changes_between_members_as_percent_of_their_mean_size": 14.5}}}]}